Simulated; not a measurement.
{"material": "amorphous Sc₀.₆Ti₀.₄O₁.₂₄N₀.₃₁ on GaN", "family": "amorphous insulators on GaN and silicon carbide", "design": {"channel": "GaN", "host": "Sc", "guest": "Ti", "share": 0.4, "nitrogen": 0.2}, "what": "one cell of amorphous Sc₀.₆Ti₀.₄O₁.₂₄N₀.₃₁", "formula": "Sc25Ti17N13O52", "method": "Quenched from the melt with the learned potential PET-MAD, which also gave the vibrations, and relaxed with its cell in r²SCAN (our DFT code). The gap with vibrations is from one snapshot, so its difference from the gap at rest is noisy. A gap is at Γ. It passes over one filled level for every 20 anions, and up to as many empty ones that are spread over fewer than ten atoms. The optical permittivity is from r²SCAN in VASP.", "check_against_measurements": {"summary": "Barriers for holes were compared with 18 photoemission values from three groups, mostly of simple oxides on GaN. A change of insulator within one group's values was 0.63 eV off, against 1.03 eV for predicting no change, but among the metal oxides alone it was hardly better than predicting no change. Barriers for electrons failed the same check (1.6 eV off, no better than no change), and oxynitrides, the interface's own dipole and the other properties are unchecked.", "properties": {"barrier for holes": {"bar": "missed, with an error in a change of 0.63 eV, where 0.5 was allowed and predicting no change gives 1.03", "least_change_taken_as_resolved": "0.65 eV"}}, "failed": {"barrier for electrons": "an error in a change of 1.63 eV, against a bar of 0.50 and 1.60 for predicting no change"}}, "known_limit": "Against 12 measured cases on GaN and SiC, ten of this method's conduction edges were within about 0.8 eV, as often high as low. MgO's was about 3 eV too low, and that of an oxide of Al and Ti 1.5 eV too high. So a change in the barrier for electrons between insulators was no better than predicting none.", "caveats": ["By our own rule, a cell is partly crystallised if its cations' strongest Bragg peak is over half a perfect crystal's. Glassy ones have 0.15 to 0.4 of it, and some lie between.", "The hybrid's gaps of these glasses can miss those of real films by about 2 eV either way. Silica's is 9.9 eV against a measured 8.9 (Afanas'ev and Stesmans, 2000), and MgO's barriers on GaN are 2.3 eV for holes and 0.1 for electrons, against a measured 1.2 and 2.8 (Supardan and colleagues, 2019)."], "quench_ps": 14.4, "partly_crystallised": false, "density_g_cm3": 3.661, "optical_permittivity_zz": 5.251, "gap_ev": {"r2scan": 2.923, "hse06": 3.931, "dielectric_dependent_pbe0": 4.182, "dielectric_dependent_pbe0_with_vibrations": 3.754}, "cations": {"Sc": {"anions_around": 6.08, "median_bond_angstrom": 2.136}, "Ti": {"anions_around": 5.176, "median_bond_angstrom": 1.952}}, "largest_force_left_ev_angstrom": 0.047, "structure_from_learned_potential": {"lattice_angstrom": [[11.028, 0.0, 0.0], [0.0, 11.028, 0.0], [0.0, 0.0, 11.028]], "sites_fractional": [["O", 0.3394, 0.0844, 0.1416], ["Ti", 0.1502, 0.5825, 0.3297], ["O", 0.6097, 0.2414, 0.8379], ["O", 0.0286, 0.4751, 0.9907], ["Sc", 0.4284, 0.8463, 0.0019], ["Sc", 0.4456, 0.237, 0.2196], ["Sc", 0.7547, 0.2523, 0.7188], ["Sc", 0.6388, 0.4741, 0.3352], ["Sc", 0.1708, 0.5688, 0.0567], ["Sc", 0.1566, 0.1482, 0.1917], ["N", 0.1185, 0.1561, 0.3791], ["O", 0.601, 0.6505, 0.2724], ["O", 0.2962, 0.5511, 0.2002], ["O", 0.0246, 0.2277, 0.0929], ["O", 0.1442, 0.3584, 0.7395], ["O", 0.77, 0.0568, 0.9972], ["O", 0.2436, 0.4925, 0.4627], ["Sc", 0.1488, 0.851, 0.2575], ["O", 0.0984, 0.8848, 0.7789], ["O", 0.5844, 0.4541, 0.9501], ["O", 0.4737, 0.5823, 0.7629], ["O", 0.812, 0.3919, 0.2967], ["O", 0.258, 0.9548, 0.3603], ["Sc", 0.6518, 0.697, 0.0919], ["O", 0.9014, 0.9401, 0.5742], ["N", 0.9683, 0.5411, 0.7369], ["O", 0.4676, 0.6618, 0.0644], ["O", 0.0324, 0.6043, 0.4552], ["O", 0.6714, 0.7031, 0.6413], ["N", 0.3549, 0.1355, 0.7862], ["O", 0.7604, 0.0059, 0.7621], ["O", 0.7172, 0.8557, 0.4703], ["Sc", 0.6258, 0.2849, 0.017], ["Ti", 0.3428, 0.8215, 0.4782], ["Ti", 0.5518, 0.4178, 0.7866], ["Ti", 0.7514, 0.8726, 0.64], ["O", 0.0936, 0.6846, 0.1862], ["N", 0.5366, 0.8945, 0.1553], ["O", 0.8538, 0.7867, 0.7565], ["Ti", 0.2371, 0.0843, 0.4866], ["O", 0.6058, 0.1562, 0.6107], ["Sc", 0.7884, 0.8833, 0.9114], ["Ti", 0.8994, 0.1812, 0.9926], ["O", 0.5977, 0.2899, 0.3849], ["O", 0.0955, 0.9755, 0.127], ["O", 0.4319, 0.7176, 0.5677], ["O", 0.866, 0.1499, 0.4091], ["Ti", 0.6688, 0.9966, 0.1285], ["Sc", 0.7425, 0.2131, 0.2835], ["N", 0.4616, 0.092, 0.3632], ["Ti", 0.9932, 0.1952, 0.5059], ["Sc", 0.9182, 0.7483, 0.1506], ["Sc", 0.2658, 0.9586, 0.7528], ["N", 0.3777, 0.7976, 0.8199], ["O", 0.7676, 0.8406, 0.1011], ["Sc", 0.7918, 0.5674, 0.6483], ["Ti", 0.0081, 0.4072, 0.8371], ["O", 0.3115, 0.8302, 0.1582], ["Sc", 0.0162, 0.7188, 0.8124], ["O", 0.2459, 0.7259, 0.3775], ["O", 0.4666, 0.8288, 0.3709], ["Sc", 0.9783, 0.0273, 0.713], ["Ti", 0.5407, 0.7539, 0.7659], ["O", 0.822, 0.5954, 0.1253], ["N", 0.6229, 0.7827, 0.9088], ["O", 0.9642, 0.8485, 0.2996], ["Ti", 0.3073, 0.6399, 0.8275], ["Sc", 0.4345, 0.4766, 0.0601], ["O", 0.2334, 0.6103, 0.6832], ["O", 0.997, 0.055, 0.9056], ["Sc", 0.3944, 0.5332, 0.5809], ["O", 0.7533, 0.026, 0.2628], ["N", 0.688, 0.4255, 0.6973], ["O", 0.5753, 0.9026, 0.6791], ["Sc", 0.1929, 0.3312, 0.3862], ["Sc", 0.9109, 0.4259, 0.1334], ["Ti", 0.3751, 0.1204, 0.9602], ["Sc", 0.8544, 0.9521, 0.3963], ["Sc", 0.5658, 0.0632, 0.7641], ["Sc", 0.1042, 0.504, 0.605], ["O", 0.9065, 0.183, 0.6508], ["O", 0.5049, 0.0242, 0.9454], ["N", 0.325, 0.235, 0.5179], ["Ti", 0.5016, 0.1959, 0.4857], ["Sc", 0.5982, 0.7133, 0.4609], ["O", 0.9663, 0.8096, 0.9739], ["N", 0.0133, 0.3636, 0.4993], ["Ti", 0.9281, 0.4708, 0.4007], ["N", 0.0529, 0.4577, 0.2682], ["N", 0.885, 0.293, 0.8682], ["O", 0.546, 0.3994, 0.1851], ["O", 0.4069, 0.3734, 0.693], ["Sc", 0.4099, 0.6943, 0.2372], ["O", 0.7846, 0.5519, 0.4658], ["O", 0.1689, 0.6929, 0.9213], ["O", 0.2557, 0.9804, 0.9436], ["O", 0.7939, 0.28, 0.1001], ["Ti", 0.091, 0.936, 0.9665], ["O", 0.3018, 0.5065, 0.9405], ["O", 0.6016, 0.1571, 0.153], ["Ti", 0.4132, 0.9684, 0.2536], ["Ti", 0.2785, 0.2536, 0.6894], ["O", 0.3243, 0.9492, 0.5819], ["O", 0.2702, 0.2912, 0.2323], ["O", 0.4264, 0.2715, 0.0205], ["O", 0.5255, 0.5318, 0.463], ["N", 0.1372, 0.1054, 0.6245]]}, "structure_after_r2scan": {"lattice_angstrom": [[10.848, 0.187, -0.275], [0.187, 11.056, 0.015], [-0.275, 0.015, 11.174]], "sites_fractional": [["O", 0.3469, 0.0838, 0.1386], ["Ti", 0.1284, 0.5944, 0.3554], ["O", 0.6072, 0.2423, 0.8361], ["O", 0.0347, 0.4763, 0.0002], ["Sc", 0.4209, 0.8482, 0.0015], ["Sc", 0.448, 0.2369, 0.2167], ["Sc", 0.751, 0.249, 0.7207], ["Sc", 0.6307, 0.4677, 0.3295], ["Sc", 0.1772, 0.5808, 0.058], ["Sc", 0.1653, 0.1384, 0.1998], ["N", 0.1108, 0.162, 0.3803], ["O", 0.6071, 0.6452, 0.2666], ["O", 0.3153, 0.5429, 0.1824], ["O", 0.0352, 0.2237, 0.0945], ["O", 0.1433, 0.3571, 0.7461], ["O", 0.7682, 0.0623, 0.9947], ["O", 0.2324, 0.4969, 0.4759], ["Sc", 0.1533, 0.8504, 0.2555], ["O", 0.0974, 0.8889, 0.7759], ["O", 0.5853, 0.4503, 0.9456], ["O", 0.4661, 0.586, 0.7598], ["O", 0.8082, 0.391, 0.2969], ["O", 0.2605, 0.9626, 0.3513], ["Sc", 0.6549, 0.7033, 0.0896], ["O", 0.8995, 0.942, 0.577], ["N", 0.9619, 0.536, 0.7458], ["O", 0.4702, 0.6658, 0.0569], ["O", 0.0135, 0.6099, 0.4673], ["O", 0.6705, 0.7023, 0.6398], ["N", 0.357, 0.1337, 0.7853], ["O", 0.7661, 0.0106, 0.761], ["O", 0.7195, 0.8495, 0.4691], ["Sc", 0.6282, 0.2809, 0.0158], ["Ti", 0.3473, 0.8236, 0.4734], ["Ti", 0.5448, 0.4151, 0.7854], ["Ti", 0.7512, 0.8728, 0.6383], ["O", 0.0992, 0.6816, 0.1918], ["N", 0.5435, 0.8922, 0.1519], ["O", 0.8584, 0.79, 0.7538], ["Ti", 0.2339, 0.0858, 0.4866], ["O", 0.6035, 0.1546, 0.6139], ["Sc", 0.7957, 0.885, 0.9097], ["Ti", 0.9054, 0.1775, 0.9956], ["O", 0.5906, 0.2872, 0.3786], ["O", 0.0983, 0.9695, 0.1217], ["O", 0.4319, 0.7168, 0.5677], ["O", 0.8595, 0.1441, 0.4163], ["Ti", 0.6725, 0.9968, 0.122], ["Sc", 0.7455, 0.2104, 0.2803], ["N", 0.4734, 0.0838, 0.362], ["Ti", 0.9906, 0.197, 0.5101], ["Sc", 0.9241, 0.7486, 0.1468], ["Sc", 0.2632, 0.9603, 0.7486], ["N", 0.3803, 0.8057, 0.8156], ["O", 0.773, 0.8449, 0.0943], ["Sc", 0.7849, 0.5587, 0.6517], ["Ti", 0.0102, 0.4053, 0.8488], ["O", 0.3158, 0.8284, 0.1601], ["Sc", 0.0276, 0.7183, 0.8047], ["O", 0.2457, 0.7249, 0.38], ["O", 0.4712, 0.8211, 0.368], ["Sc", 0.9686, 0.0297, 0.7183], ["Ti", 0.5423, 0.7562, 0.7634], ["O", 0.8263, 0.5984, 0.125], ["N", 0.6319, 0.7795, 0.9037], ["O", 0.97, 0.8458, 0.3016], ["Ti", 0.3074, 0.6505, 0.8269], ["Sc", 0.4365, 0.479, 0.0513], ["O", 0.1942, 0.6365, 0.7025], ["O", 0.9933, 0.0447, 0.9088], ["Sc", 0.3974, 0.5351, 0.5734], ["O", 0.7659, 0.0246, 0.2546], ["N", 0.6761, 0.4224, 0.6931], ["O", 0.5768, 0.9054, 0.6795], ["Sc", 0.1863, 0.3352, 0.3859], ["Sc", 0.9137, 0.4281, 0.136], ["Ti", 0.376, 0.1209, 0.9606], ["Sc", 0.8556, 0.9464, 0.3985], ["Sc", 0.5643, 0.0642, 0.7672], ["Sc", 0.0979, 0.4987, 0.6207], ["O", 0.9037, 0.1883, 0.6503], ["O", 0.5123, 0.0273, 0.9492], ["N", 0.3253, 0.2291, 0.5183], ["Ti", 0.5032, 0.1922, 0.4815], ["Sc", 0.6087, 0.7046, 0.4557], ["O", 0.9693, 0.8006, 0.9703], ["N", 0.0058, 0.3664, 0.5074], ["Ti", 0.9164, 0.4708, 0.4057], ["N", 0.0455, 0.465, 0.284], ["N", 0.8892, 0.2906, 0.8725], ["O", 0.5526, 0.3934, 0.1756], ["O", 0.3973, 0.3788, 0.6879], ["Sc", 0.4161, 0.6848, 0.2333], ["O", 0.7671, 0.5511, 0.4677], ["O", 0.1832, 0.7218, 0.9357], ["O", 0.2614, 0.9798, 0.9412], ["O", 0.8006, 0.2788, 0.1023], ["Ti", 0.0997, 0.9221, 0.9654], ["O", 0.2959, 0.5152, 0.9315], ["O", 0.605, 0.1575, 0.1526], ["Ti", 0.423, 0.9625, 0.2529], ["Ti", 0.2755, 0.25, 0.6869], ["O", 0.3153, 0.9442, 0.5788], ["O", 0.2706, 0.2843, 0.2435], ["O", 0.4217, 0.2721, 0.0174], ["O", 0.5073, 0.535, 0.4432], ["N", 0.1382, 0.1117, 0.6241]]}, "run_times": ["r²SCAN and HSE06 on the channel's crystal in our DFT code (4 atoms): 11 s on 16 vCPUs (Intel Xeon).", "melt, quench and vibrations of the glass with PET-MAD, 6 runs (107 atoms): 1,372 to 1,463 s each on 4 vCPUs (Intel Xeon).", "r²SCAN relaxation of the glass in our DFT code, 6 runs (107 atoms): 263 to 483 s each on 16 vCPUs (AMD EPYC, Intel Xeon).", "levels of the glass in our DFT code, once with HSE06 and twice with dielectric-dependent PBE0, 6 runs (107 atoms): 441 to 778 s each on 16 vCPUs (Intel Xeon).", "melt and quench of the insulator on the channel with PET-MAD, 10 runs (291 atoms): 574 to 1,604 s each on 16 vCPUs (AMD EPYC, Intel Xeon).", "r²SCAN relaxation of the stack in our DFT code, 10 runs (381 atoms): 339 to 1,363 s each on 16 vCPUs (Intel Xeon)."]}